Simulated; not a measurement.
{"formula": "Ca4GdO(BO3)3", "space_group": "Cm", "property": "the electronic and static permittivities, Born charges and optical vibrations at Γ", "method": {"name": "the dielectric response, starting from the crystal as relaxed in r²SCANh", "program": "our DFT code", "run_in": "PBEsol", "as_run": ["Perturbation theory here doesn't take r²SCANh with spin, so the crystal was relaxed again in PBEsol. Its cell is then 0.9% smaller, and its gap on the k-mesh is 3.57 eV."], "in_general": "Perturbation theory gives the electronic permittivity and Born charges, without dispersion corrections. Where it can't take the ground state's functional, the crystal is relaxed in another. Harmonic vibrations give the ions' part. Against measurements, r²SCAN's electronic permittivity was typically 5% off (HSE06's 2%), at worst 31% high or 66% low, and the top frequency 3%. Across 120 crystals, r²SCAN's static permittivity was typically 4% off below 20, and 21% above. Our DFT code gives the electrons' response and force constants. A repeat uses VASP. Our own scripts take slopes where VASP gives only forces or Berry phases, impose symmetry and sum rules, find the modes, and apply Gonze and Lee's formulas.", "caveats": ["In our tests on other crystals, without a U, PBEsol's electronic permittivity was typically 10% above measurement, and more at narrow gaps."]}, "notes": ["Our DFT code calculated the response to a field and the vibrations at Γ by perturbation theory in PBEsol, for the relaxed crystal, in its magnetic order."], "structure": {"cell": {"a": 8.065, "b": 15.976, "c": 3.55, "beta": 101.32}, "sites": [["Ca", "4b", 0, 0.1127, 0], ["Ca", "4b", 0.1228, 0.3174, 0.3293], ["Gd", "2a", 0.3594, 0, 0.6731], ["B", "2a", 0.7342, 0, 0.3733], ["B", "4b", 0.3094, 0.1944, 0.7549], ["O", "2a", 0.1856, 0, 0.0926], ["O", "2a", 0.5601, 0, 0.277], ["O", "4b", 0.1523, 0.1718, 0.5574], ["O", "4b", 0.3201, 0.4254, 0.4212], ["O", "4b", 0.3279, 0.2689, 0.95], ["O", "4b", 0.4472, 0.143, 0.7527]], "relaxed_in": "r²SCANh", "starting_structure": "a measured one from the Crystallography Open Database"}, "values": {"electronic_permittivity": 3.31, "static_permittivity": 11.4, "refractive_index": 1.82, "birefringence": 0.034, "lowest_optical_vibration_at_Γ_in_cm⁻¹": 37, "highest_vibration_at_Γ_without_the_longitudinal_shift_in_cm⁻¹": 1333, "highest_vibration_at_Γ_with_the_longitudinal_shift_in_cm⁻¹": 1340}, "notes_on_the_results": {"notes": ["Perturbation theory here doesn't take r²SCANh with spin, so the crystal was relaxed again in PBEsol. Its cell is then 0.9% smaller, and its gap on the k-mesh is 3.57 eV. In our tests on other crystals, without a U, PBEsol's electronic permittivity was typically 10% above measurement, and more at narrow gaps.", "Electronic permittivity ε∞, with the ions held: 3.33 along b, and from 3.24 to 3.36 in the plane of a and c, with a mean of 3.31. Well below the gap and above the vibrations, the mean gives a refractive index of 1.820, and the birefringence is 0.034.", "Born charges in e, as means over directions, with their range over an element's sites: Ca +2.41 to +2.47, Gd +3.77, B +1.92 to +2.10, O −2.38 to −1.87.", "Static permittivity, with the ions free and the cell held: 13.1 along b, and from 9.31 to 11.9 in the plane of a and c, with a mean of 11.4. Of the 8.14 that the ions add to the mean, 1.28 comes from the vibration at 127 cm⁻¹ (kinetic energy 50% O and 38% Ca), 0.82 from that at 312 cm⁻¹ (56% O and 36% Ca) and 0.75 from that at 244 cm⁻¹ (75% O, 12% Ca and 10% B). The lowest vibration that adds 0.1 or more is at 92 cm⁻¹ (52% Gd, 27% O and 18% Ca), and adds 0.41. The polar vibrations' mean frequency, weighted by what each adds and taken over inverse squares, is 177 cm⁻¹. That leaves out those under 92 cm⁻¹, which together add only 0.04.", "Optical vibrations at Γ, without the longitudinal shift, run from 37 to 1333 cm⁻¹, and number 51. The lowest one's kinetic energy is 50% O, 28% Ca and 22% Gd, and the highest one's 70% B and 30% O. With the field that a long polar wave brings, the highest frequency in any direction is 1340 cm⁻¹."]}, "run_times": {"this_calculation": ["Our DFT code, PBEsol single point (36 atoms, 24 k-points, spin-polarised): 49 s on 4 vCPUs (Intel Xeon).", "Our DFT code, PBEsol single point (36 atoms, 90 k-points, spin-polarised): 86 s on 16 vCPUs (AMD EPYC).", "Our DFT code, PBEsol relaxation (36 atoms, 24 k-points, spin-polarised, 7 steps): 54 s on 16 vCPUs (AMD EPYC).", "Our DFT code, PBEsol single point with band energies, 2 runs (36 atoms, 90 k-points, spin-polarised): 1.7 min (bands at 67 k-points) and 1.8 min (bands at 27 k-points) on 16 vCPUs.", "Our DFT code, PBEsol DFPT Γ-point phonons, permittivity and Born charges with their ground state (36 atoms, 24 k-points, spin-polarised): 38 min on 16 vCPUs (AMD EPYC).", "Together these used 12 vCPU-hours."]}}